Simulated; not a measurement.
{"formula": "Ta3Zn4", "space_group": "I4/mmm", "property": "relaxed structure and formation energy", "method": {"name": "r²SCAN", "program": "dft", "known_error": "On alloys and other crystals with few anions or none in our tests, it missed measured formation enthalpies by 0.05 eV per atom and volumes by 1.5% on average. Its competing phases and elements may have used any of our builds. Put on one zero, their energies agreed within 0.13 meV per atom in nine of ten, but about one magnetic run in fifty ended in another state."}, "notes": ["A learned potential took the relaxation's first steps, and DFT finished it. No distortion of lower symmetry was looked for, except any that an order of spins or orbitals brings, so the crystal may be unstable against one.", "The values with spin–orbit coupling rest on a further run, with no atom moved. All the others leave it out.", "The hull is built from a list of measured and predicted phases of these elements, in the same method. Most of those were relaxed by a learned potential and then loosely by DFT, which in a few left the potential's cell as it was.", "In our tests the cohesive energies of 22 transition metals missed by 0.4 eV per atom on average, and a compound carries its elements' errors in proportion.", "The states at the Fermi level are averaged over about 0.1 eV.", "A label such as Ta1 counts that element's sites, in the structure's order.", "The formation energy is relative to bcc Ta and hcp Zn.", "Our list of phases has no other structure of this formula, so none was compared."], "values": {"formation_energy_eV_per_atom": -0.036, "energy_above_hull_meV_per_atom": 119, "cohesive_energy_eV_per_atom": 4.29, "band_gap_eV": 0.0, "states_at_fermi_level_per_eV_per_atom": 0.39, "unenhanced_sommerfeld_coefficient_mJ_per_K2_per_mol_of_atoms": 0.91, "density_g_per_cm3": 12.28, "volume_Å3_per_atom": 15.54, "magnetic_order": "none", "formation_energy_with_spin_orbit_eV_per_atom": -0.036, "band_gap_with_spin_orbit_eV": 0.0, "states_at_fermi_level_with_spin_orbit_per_eV_per_atom": 0.4, "dimensions_of_bonding": 3, "is_polar": false, "nearest_neighbours_Å": {"Zn–Zn": 2.62, "Ta–Zn": 2.81}, "neighbours": {"Ta1": "8 Zn at 2.81 Å and 4 Ta at 2.82 Å [cuboctahedron]", "Ta2": "4 Zn at 2.81 Å and 8 Ta (4 at 2.82 and 4 at 3.10 Å) [cuboctahedron]", "Zn1": "8 Zn (4 at 2.62 and 4 at 2.82 Å) and 4 Ta at 2.81 Å [cuboctahedron]", "Zn2": "8 Zn (4 at 2.62 and 4 at 2.82 Å) and 4 Ta at 2.81 Å [cuboctahedron]"}, "lowest_mixture_of_other_formulas": [{"formula": "Ta6Zn7", "space_group": "R-3m", "share_of_atoms": 0.743, "formation_energy_eV_per_atom": -0.154, "structure_is_from": "the Materials Project"}, {"formula": "TaZn2", "space_group": "P6_3/mmc", "share_of_atoms": 0.257, "formation_energy_eV_per_atom": -0.16, "structure_is_from": "the Materials Project"}], "energy_above_that_mixture_meV_per_atom": 119}, "structure": {"cell": {"a": 2.82, "c": 27.36}, "sites": [["Ta", "2a", 0, 0, 0], ["Ta", "4e", 0, 0, 0.2933], ["Zn", "4e", 0, 0, 0.1344], ["Zn", "4e", 0, 0, 0.4277]], "relaxed_in": "r²SCAN", "before_relaxation": {"source": "a calculated one from the Alexandria database", "space_group": "I4/mmm", "cell": {"a": 2.816, "c": 28.345}, "sites": [["Ta", "2a", 0, 0, 0], ["Ta", "4e", 0, 0, 0.2919], ["Zn", "4e", 0, 0, 0.1362], ["Zn", "4e", 0, 0, 0.4281]]}}, "notes_on_the_results": {"notes": ["No lower state came from starting with parallel spins. The first, coarse run had moments, which died in the relaxation."]}, "run_times": {"relaxation_and_ground_state": ["The learned potential PET-MAD, first guess at the structure, which DFT may not use (7 atoms): 18 s on 4 vCPUs (AMD EPYC).", "r²SCAN single point, 5 runs (7 atoms): from 7 s (324 k-points, light settings) to 18 s (784 k-points) on 4 vCPUs (Intel Xeon), summing to 66 s.", "r²SCAN relaxation, 3 runs (7 atoms, 5 steps): from 9 s to 14 s (both of those: 324 k-points, spin-polarised) on 16 vCPUs (Intel Xeon), summing to 32 s.", "r²SCAN single point with band energies (7 atoms, 400 k-points, bands at 229 k-points): 35 s on 4 vCPUs (Intel Xeon).", "r²SCAN single point with density of states (7 atoms, 200 k-points, 1,600-point k-mesh for the density of states): 27 s on 4 vCPUs (Intel Xeon).", "r²SCAN+SOC single point with density of states (7 atoms, 200 k-points, 1,600-point k-mesh for the density of states): 20 s on 16 vCPUs (Intel Xeon).", "Together these used 24 vCPU-minutes."]}}